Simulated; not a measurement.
{"formula": "BaFe2H6", "space_group": "P6/mmm", "property": "orbital make-up of the electronic states", "method": {"name": "r²SCAN, with Löwdin's projections of the states", "program": "our DFT code", "known_error": "In our tests on 61 crystals, our DFT code and VASP agreed within 0.05 eV on a centre and 1 point on a share nine times in ten, but another choice of orbitals often changes a share by 10 to 60% of itself, and typically moves a centre by 0.1 eV, or by 0.3 for an early metal's d and 0.7 for a metal's p."}, "notes": ["Our DFT code projects the states on free atoms' orbitals, made orthogonal by Löwdin's method, and our own script averages over energy, so counts and shares are approximate.", "A shell's centre is the mean energy of the middle 80% of its filled states, over all its element's atoms, and its marks are the means around their 10% and 90% points. Its count includes its share of the bonds, so a formally empty shell has one too.", "Energies are from the Fermi level, and states are counted down to −12 eV, or −17 for Ba 5p. A shell may have gaps between its marks, so its centre is a mean and needn't be a level. Weight in a distant band can pull a mark far out, and the centre too.", "Densities of states are of both spins, and are converged to about 5%, except beside narrow peaks and in dips. Those at the Fermi level are averaged over about 0.1 eV, so beside a steep edge they take in its tail.", "The rest of the states lies in shells that aren't named, such as most elements' outer s, or in no orbital, as between the atoms. Most metals' empty p shells aren't projected on, so their neighbours' counts and shares take in part of that weight.", "The empty d shell of Ba is projected on for the shares, and not for the counts.", "The d shell of Ba is wide enough to take in part of the neighbours' states, so its weight at the Fermi level can be too high.", "These states are calculated without spin–orbit coupling, which would split Ba 5p.", "The remaining notes are on the crystal's structure and ground state.", "r²SCAN can give a metal moments that are too large, or that the real one lacks, and can choose the wrong order.", "r²SCAN puts the magnetic metals Cr, Fe and Co too low in energy beside many of their compounds, so this crystal's energy above the hull may be too high."], "caution": "The crystal's structure or ground state is in some doubt; see the notes after the results.", "values": {"filled_shells": {"Ba 5p": {"electrons_per_atom": 6.0, "centre_eV": -13.32, "lower_mark_eV": -13.6, "upper_mark_eV": -12.1}, "Fe 3d": {"electrons_per_atom": 6.7, "centre_eV": -2.76, "lower_mark_eV": -5.6, "upper_mark_eV": -0.8}, "H 1s": {"electrons_per_atom": 1.3, "centre_eV": -5.13, "lower_mark_eV": -7.5, "upper_mark_eV": -2.2}}, "states_at_the_fermi_level_per_eV_per_atom": 0.16, "mean_states_per_eV_per_atom_in_ranges_from_the_fermi_level": {"−1.5 to 0 eV": 0.33, "−0.3 to 0 eV": 0.18, "0 to 0.3 eV": 0.18, "0 to 1.5 eV": 0.28}, "shares_at_the_fermi_level_percent": {"Fe 3d": 71, "Ba 5d": 13, "H 1s": 11, "the rest": 5}, "states_at_the_fermi_level_per_eV_per_atom_of_its_element": {"Ba 5d": 0.19, "Fe 3d": 0.5, "H 1s": 0.026}}, "structure": {"cell": {"a": 4.556, "c": 5.16}, "sites": [["Ba", "1a", 0, 0, 0], ["Fe", "2d", "1/3", "2/3", 0.5], ["H", "6i", 0.5, 0, 0.2905]], "relaxed_in": "r²SCAN", "starting_structure": "a calculated one, made by putting other elements into a structure from the Materials Project or the Crystallography Open Database and relaxing it with the learned potential PET-OMat"}, "ground_state": {"method": "r²SCAN", "program": "our DFT code", "energy_above_hull_meV_per_atom": 10, "magnetic_order": "antiferromagnetic", "kind_of_order_is_decided_in_this_method": false}, "notes_on_the_results": {"notes": ["Within 1.5 eV of the Fermi level the density of states, per eV and atom and averaged over about 0.1 eV, is highest (0.80) at +1.35 eV. Within 1.5 eV of the Fermi level it is lowest (0.043) at +0.70 eV.", "The remaining notes are on the crystal's structure and ground state.", "The magnetic order is undecided, since the lowest states are too close to rank with confidence.", "The ground state's bands, in r²SCAN, touch or overlap only slightly, and that functional can close a real gap."]}, "run_times": {"this_property": ["Our DFT code, r²SCAN single point with density of states, 2 runs (18 atoms, 324 k-points, 2,023-point k-mesh for the density of states, spin-polarised): 24 to 27 s each on 16 vCPUs (Intel Xeon).", "Of these, the runs added for the analysis of the shells (methods run: r²SCAN) used 7.2 vCPU-minutes.", "Of these, the runs added for the analysis of the Fermi level (methods run: r²SCAN) used 6.4 vCPU-minutes.", "A calculation may also rest on runs that weren't added for it."]}}